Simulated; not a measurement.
{"formula": "RaTi(PO4)2", "space_group": "C2/m", "property": "refractive index and optical absorption", "method": {"name": "r²SCAN by independent particles, moved to HSE06's gap, without excitons, local fields, phonons or spin–orbit coupling", "program": "dft", "known_error": "In our tests on 54 crystals with direct gaps over 1.2 eV, it missed the refractive index measured below the gap by 3% on average, while Abbe numbers were about a quarter too high, and absorption near the edge was often only half the measured."}, "notes": ["The onsets share the error of HSE06's gap. In our tests on 35 oxides of early transition metals to which it gave over 4 eV, HSE06's gap was always wider than the measured one, mostly an edge of absorption, by 1.0 eV on average.", "Coordinates of k are in the reciprocal axes of the conventional cell.", "The remaining notes are on the crystal's structure and ground state.", "Nearly all the compounds of Ra from which the hull is built are copies of like elements' compounds, so a missing competing phase is likelier than usual.", "In a wide-gap oxide of Ti, V, Nb, Ta, Mo or W, the gap in r²SCAN is typically 0 to 15% below the measured edge of absorption, by our tests."], "structure": {"cell": {"a": 8.391, "b": 5.212, "c": 7.92, "beta": 94.28}, "sites": [["Ra", "2a", 0, 0, 0], ["Ti", "2c", 0, 0, 0.5], ["P", "4i", 0.364, 0, 0.7033], ["O", "4i", 0.2202, 0, 0.5722], ["O", "4i", 0.3186, 0, 0.885], ["O", "8j", 0.0333, 0.2596, 0.3263]], "relaxed_in": "r²SCAN", "starting_structure": "a guess, made by putting other elements into another crystal's structure, with its cell estimated from like compounds, by learned potentials and a fit to DFT's volumes"}, "values": {"refractive_index_at_long_wavelengths": 1.78, "electronic_permittivity": 3.16, "refractive_index_at_589_nm": 1.81, "refractive_index_at_589_nm_by_polarisation": {"at 23° from c": 1.79, "along b": 1.8, "at 27° from a": 1.85}, "birefringence_at_long_wavelengths": 0.051, "birefringence_at_589_nm": 0.062, "abbe_number": 29, "onset_of_direct_absorption_at_1_per_μm_eV": 4.62, "onset_above_band_gap_eV": 0.18, "onset_of_direct_absorption_at_10_per_μm_eV": 4.88, "direct_absorption_at_589_nm_per_μm": 0, "efficiency_of_an_ideal_solar_cell_0.5_μm_thick_by_direct_absorption_percent": 0.0}, "ground_state": {"method": "r²SCAN", "program": "dft", "energy_above_hull_meV_per_atom": 0, "magnetic_order": "none"}, "notes_on_the_results": {"notes": ["Every transition is moved up by 1.31 eV, which makes the least direct gap 4.49 eV, as in HSE06. The band gap in HSE06 is 4.44 eV, and without phonons nothing is absorbed between the two.", "The transition across r²SCAN's least direct gap, at the zone-boundary point k = (0, 0, 0.5), is forbidden or nearly so: its Kane energy 2|p|²/m is under 0.01 eV. No transition at that point up to 3.0 eV higher has a mean Kane energy of 1 eV.", "Some polarisation reaches 1 per μm at 4.60 eV, and at 4.81 eV all of them do, a spread of 0.21 eV. The first polarisation lies along b and the last at 41° from a, 90° apart.", "Up to 11 eV, the mean ε₂, smoothed by 0.1 eV, has peaks of 4.4 at 5.3 eV, 1.7 at 7.2 eV, 1.5 at 7.9 eV and 2.0 at 9.0 eV."]}, "run_times": {"this_property": ["HSE06 single point with band energies (12 atoms, 30 k-points, bands at 4 k-points): 10 s on 16 vCPUs (Intel Xeon).", "r²SCAN single point with independent-particle optics, 2 runs (12 atoms, 96 k-points): 28 s (1 k-point for the optics, 30 empty bands) and 8.0 min (48 empty bands, k·p interpolation between the k-points) on 4 vCPUs (Intel Xeon).", "Together these used 36 vCPU-minutes."]}}